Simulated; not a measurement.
{"title": "Infrared bands before and after a step. Condensation, on AlN(10-10), with one NH₂ on each top Al and one H on each top N: first HfCl₄ binds at N–H and loses Cl as HCl; then NH₃ replaces the grafted group's Cl with NH₂, releasing HCl (three times); and in this step the grafted group loses NH₂ as NH₃ to another N–H", "sort": "condensation", "process": "Steps of this sort occur in a film's cross-linking during atomic layer deposition. These molecules and this surface are one of many combinations that were calculated for comparison, and need not be a working process.", "equation": "N–H* + N–Hf(NH₂)₃* → (N)₂Hf(NH₂)₂* + NH₃", "notation": "A star marks what is bound to the surface. The atoms before a grafted atom count the surface's hydrogens that its ligands have taken, and it may be bonded to more.", "surface": "AlN(10-10), with one NH₂ on each top Al and one H on each top N, carrying the product of N–H* + HfCl₄ → N–HfCl₃* + HCl, and then of N–HfCl₃* + NH₃ → N–HfCl₂(NH₂)* + HCl, and then of N–HfCl₂(NH₂)* + NH₃ → N–HfCl(NH₂)₂* + HCl, and then of N–HfCl(NH₂)₂* + NH₃ → N–Hf(NH₂)₃* + HCl. Its Hf atom is bonded to one NH and one NH₂ of the face's own", "molecules": ["HfCl₄, hafnium tetrachloride", "NH₃, ammonia"], "series": [{"series": "on several surfaces: first HfCl₄ binds at X–H and loses Cl as HCl; then NH₃ replaces the grafted group's Cl with NH₂, releasing HCl (three times); and in this step the grafted group loses NH₂ as NH₃ to another X–H", "what_changes": "the surface", "here": "AlN(10-10), with one NH₂ on each top Al and one H on each top N"}, {"series": "on AlN(10-10), with one NH₂ on each top Al and one H on each top N: first MCl₄ binds at N–H and loses Cl as HCl; then NH₃ replaces the grafted group's Cl with NH₂, releasing HCl (three times); and in this step the grafted group loses NH₂ as NH₃ to another N–H", "what_changes": "the central atom M", "here": "Hf"}], "method": {"structures": "The slab was cut from the bulk crystal, with 4 bilayers and the same ending on its back. That and the lowest 2 bilayers are held. The best arrangements from annealing with the learned potential PET-MAD-S were at most 0.01 eV lower in DFT. The cell has r²SCAN+rVV10's own lattice constants. A learned potential (or in a few steps a rule) proposed the step's product, and r²SCAN+rVV10 in our DFT code relaxed it and the surface before the step. Lower forms may exist. The periodic cell is 10.56 by 9.95 Å at 118°, with about 10 Å of vacuum along z. For this record each method relaxed all but the 72 held atoms again, in that same cell, by our quasi-Newton optimiser on VASP's forces, to 0.015 eV/Å unless a doubt says otherwise.", "dft": "Plane-wave PAW DFT in VASP 6.6.1, with a cutoff of 520 eV, the Γ point alone, Gaussian smearing of 0.01 eV, a dipole correction, and no spin unless a note says so. A value is r²SCAN+rVV10's unless it names another method.", "vibrations": "Each method's force constants are from central differences of its forces, at ±0.03 Å, or ±0.015 Å for an H on C, N, O, F or another H. Only the atoms whose positions are listed move: the added and the reacting groups, some other groups whose bond to H the step stretches, shortens or turns, and some of the atoms that hold them. The others are held in place, and atoms that a translation of the slab relates share their constants.", "bands": "A band gathers nearby modes with one assignment, and gives their summed intensity and their mean wavenumber, weighted by the intensities of r²SCAN+rVV10's modes. Another method's modes, and those with every moving H replaced by D, are matched by overlap, and left out where that is poor. Modes under 300 cm⁻¹ aren't given, nor the slab's own, nor most that are dark because like groups move out of phase. A band's coupling is the kinetic energy that the held neighbours would have as free masses, as a share of its own. It's stated from 4%, where the band is less sure, and the band is left out from 8%, or from 30% for a ligand's own motion. Some that are given still lie among the slab's own phonons, and would mix with them.", "assignments": "Our code makes the assignments, by each bond's share of the potential energy and the bends' kinetic energies. Shares are rough for bends, and for bonds in a ring or a bridge, so a name with a share under half is unsure too. “On” lists a group's bonded neighbours, and a dash says nothing of a bond's order. Symmetric and antisymmetric compare a bridge's bonds to like atoms, and otherwise the like bonds of the atom that is named first. A skeletal bend changes the directions of the named atom's bonds to heavy atoms. Its share is scaled down above 1100 cm⁻¹, where such motion is mostly recoil. A group is called hydrogen-bonded if its H points towards a C, N, O or F within 2.2 Å, and weakly so within 2.6 Å. Those limits are 2.3 and 2.9 Å for a heavier chalcogen or halogen, and 1.8 and 2.05 Å for a hydride. A force constant is the Cartesian one between the bond's two atoms, along the bond, and not a valence one.", "intensities": "An intensity is the usual double-harmonic one, per mole of cells, for only the named directions of the field. The normal one is from the slope of the whole cell's dipole, so it includes the slab's screening, and is that for a field in the vacuum. That slope is found from the forces in fields of ±0.1 V/Å. The in-plane one sums both directions, from PBEsol's Born charges by perturbation theory, with no dipole correction. These are rough on so few k-points, and what their sum misses zero by is taken off the slab's own heavy atoms. ", "anharmonicity": "“With anharmonicity” is an estimate for stretches of H, which takes each bond as a Morse oscillator whose exponent is from DFT's forces at ±0.06 Å, with one exponent for all of a carbon's H. It's rough for hydrogen-bonded groups."}, "known_errors": ["Against 31 measured bands of groups on semiconductors, r²SCAN+rVV10's wavenumbers (with anharmonicity for stretches of H, and otherwise harmonic) are a median 0.6% off, or 12 cm⁻¹, with 12 too high. 30 are within 6%, and the worst is 7% off. Of 23 differences of 20 cm⁻¹ or more between like bands, 23 have the right sign, and their median error is 30%. That passed our marks, which were a median of 2.5%, nine in ten within 6%, four signs in five, and differences to 50%.", "Intensities weren't checked on surfaces. In 21 measured bands of 8 small gases, r²SCAN+rVV10's are a median 18% off, and lie between 0.7 and 1.6 times the measured ones, which are themselves unsure by 10 to 20%.", "The former's intensities of over 10 km/mol changed by a median of under 1% (at most 87%).", "The former's intensities of over 10 km/mol changed by a median 3% (at most 25%).", "Wavenumbers are unscaled, and are for this one structure at rest, with its periodic images moving in phase. Overtones, Fermi resonances, line widths, temperature, other conformers and sites, and coupling to groups that are held are all left out."], "before_the_step": {"moving_atoms": "Al₆HfN₁₂H₂₀", "modes_given": "60 of 117", "bands": [{"assignment": "free N–H stretch of hydrogen-bonded NH₂ on Al", "at": "N111", "modes": 1, "harmonic_per_cm": {"r²SCAN+rVV10": 3579, "rev-vdW-DF2": 3473, "PBEsol": 3491}, "with_anharmonicity_per_cm": 3420, "harmonic_with_D_per_cm": 2624, "normal_intensity_km_per_mol": {"r²SCAN+rVV10": 0.0, "rev-vdW-DF2": 0.0, "PBEsol": 0.1}, "bond_Å": {"r²SCAN+rVV10": 1.01, "rev-vdW-DF2": 1.019, "PBEsol": 1.02}, "force_constant_eV_per_Å2": 42.3}, {"assignment": "antisymmetric N–H stretch of NH₂ on Hf", "at": "N145 N151", "modes": 2, "harmonic_per_cm": {"r²SCAN+rVV10": 3569, "rev-vdW-DF2": 3467, "PBEsol": 3502}, "range_per_cm": [3567, 3577], "with_anharmonicity_per_cm": 3411, "harmonic_with_D_per_cm": 2626, "bond_Å": {"r²SCAN+rVV10": 1.013, "rev-vdW-DF2": 1.022, "PBEsol": 1.022}, "force_constant_eV_per_Å2": 41.5}, {"assignment": "antisymmetric N–H stretch of weakly hydrogen-bonded NH₂ on Al", "at": "N105 N108", "modes": 2, "harmonic_per_cm": {"r²SCAN+rVV10": 3566, "rev-vdW-DF2": 3460, "PBEsol": 3471}, "range_per_cm": [3556, 3576], "with_anharmonicity_per_cm": 3406, "harmonic_with_D_per_cm": 2622, "bond_Å": {"r²SCAN+rVV10": 1.013, "rev-vdW-DF2": 1.022, "PBEsol": 1.024}, "force_constant_eV_per_Å2": 41.5, "hydrogen_bond": "2.29 Å from H to N"}, {"assignment": "antisymmetric N–H stretch of weakly hydrogen-bonded NH₂ on Hf", "at": "N148", "modes": 1, "harmonic_per_cm": {"r²SCAN+rVV10": 3537, "rev-vdW-DF2": 3436, "PBEsol": 3449}, "with_anharmonicity_per_cm": 3376, "harmonic_with_D_per_cm": 2603, "bond_Å": {"r²SCAN+rVV10": 1.015, "rev-vdW-DF2": 1.024, "PBEsol": 1.026}, "force_constant_eV_per_Å2": 40.7, "hydrogen_bond": "2.43 Å from H to N"}, {"assignment": "antisymmetric N–H stretch of hydrogen-bonded NH₂ on Al", "at": "N100", "modes": 1, "harmonic_per_cm": {"r²SCAN+rVV10": 3526, "rev-vdW-DF2": 3417, "PBEsol": 3438}, "with_anharmonicity_per_cm": 3365, "harmonic_with_D_per_cm": 2589, "normal_intensity_km_per_mol": {"r²SCAN+rVV10": 0.2, "rev-vdW-DF2": 0.2, "PBEsol": 0.2}, "bond_Å": {"r²SCAN+rVV10": 1.015, "rev-vdW-DF2": 1.025, "PBEsol": 1.026}, "force_constant_eV_per_Å2": 40.6}, {"assignment": "antisymmetric N–H stretch of NH₂ on Al and Hf", "at": "N97", "modes": 1, "harmonic_per_cm": {"r²SCAN+rVV10": 3504, "rev-vdW-DF2": 3398, "PBEsol": 3408}, "with_anharmonicity_per_cm": 3345, "harmonic_with_D_per_cm": 2575, "normal_intensity_km_per_mol": {"r²SCAN+rVV10": 0.1, "rev-vdW-DF2": 0.0, "PBEsol": 0.4}, "bond_Å": {"r²SCAN+rVV10": 1.018, "rev-vdW-DF2": 1.027, "PBEsol": 1.029}, "force_constant_eV_per_Å2": 39.7}, {"assignment": "symmetric N–H stretch of NH₂ on Hf", "at": "N145 N151", "modes": 2, "harmonic_per_cm": {"r²SCAN+rVV10": 3487, "rev-vdW-DF2": 3389, "PBEsol": 3417}, "range_per_cm": [3483, 3493], "with_anharmonicity_per_cm": 3330, "harmonic_with_D_per_cm": 2523, "bond_Å": {"r²SCAN+rVV10": 1.013, "rev-vdW-DF2": 1.022, "PBEsol": 1.022}, "force_constant_eV_per_Å2": 41.4}, {"assignment": "symmetric N–H stretch of weakly hydrogen-bonded NH₂ on Al", "at": "N105 N108", "modes": 2, "harmonic_per_cm": {"r²SCAN+rVV10": 3460, "rev-vdW-DF2": 3356, "PBEsol": 3309}, "range_per_cm": [3460, 3490], "with_anharmonicity_per_cm": 3294, "harmonic_with_D_per_cm": 2507, "bond_Å": {"r²SCAN+rVV10": 1.013, "rev-vdW-DF2": 1.023, "PBEsol": 1.026}, "force_constant_eV_per_Å2": 41.2, "hydrogen_bond": "2.43 Å from H to N"}, {"assignment": "symmetric N–H stretch of weakly hydrogen-bonded NH₂ on Hf", "at": "N148", "modes": 1, "harmonic_per_cm": {"r²SCAN+rVV10": 3451, "rev-vdW-DF2": 3349, "PBEsol": 3328}, "with_anharmonicity_per_cm": 3287, "harmonic_with_D_per_cm": 2498, "normal_intensity_km_per_mol": {"r²SCAN+rVV10": 0.3, "rev-vdW-DF2": 0.1, "PBEsol": 14}, "bond_Å": {"r²SCAN+rVV10": 1.015, "rev-vdW-DF2": 1.025, "PBEsol": 1.027}, "force_constant_eV_per_Å2": 40.6, "hydrogen_bond": "2.43 Å from H to N"}, {"assignment": "N–H stretch of weakly hydrogen-bonded NH on Al and Hf", "at": "N103", "modes": 1, "harmonic_per_cm": {"r²SCAN+rVV10": 3427, "rev-vdW-DF2": 3317, "PBEsol": 3278}, "with_anharmonicity_per_cm": 3260, "harmonic_with_D_per_cm": 2503, "bond_Å": {"r²SCAN+rVV10": 1.02, "rev-vdW-DF2": 1.03, "PBEsol": 1.035}, "force_constant_eV_per_Å2": 39.4, "hydrogen_bond": "2.27 Å from H to N"}, {"assignment": "symmetric N–H stretch of NH₂ on Al and Hf", "at": "N97", "modes": 1, "harmonic_per_cm": {"r²SCAN+rVV10": 3423, "rev-vdW-DF2": 3320, "PBEsol": 3337}, "with_anharmonicity_per_cm": 3264, "harmonic_with_D_per_cm": 2477, "normal_intensity_km_per_mol": {"r²SCAN+rVV10": 1.8, "rev-vdW-DF2": 2.4, "PBEsol": 2.1}, "bond_Å": {"r²SCAN+rVV10": 1.019, "rev-vdW-DF2": 1.029, "PBEsol": 1.029}, "force_constant_eV_per_Å2": 39.3}, {"assignment": "symmetric N–H stretch of hydrogen-bonded NH₂ on Al", "at": "N100", "modes": 1, "harmonic_per_cm": {"r²SCAN+rVV10": 3415, "rev-vdW-DF2": 3305, "PBEsol": 3229}, "with_anharmonicity_per_cm": 3248, "harmonic_with_D_per_cm": 2475, "normal_intensity_km_per_mol": {"r²SCAN+rVV10": 0.5, "rev-vdW-DF2": 0.2, "PBEsol": 0.2}, "bond_Å": {"r²SCAN+rVV10": 1.018, "rev-vdW-DF2": 1.028, "PBEsol": 1.034}, "force_constant_eV_per_Å2": 39.0, "hydrogen_bond": "2.18 Å from H to N"}, {"assignment": "N–H stretch of NH on three Al", "at": "N92", "modes": 1, "harmonic_per_cm": {"r²SCAN+rVV10": 3407, "rev-vdW-DF2": 3312, "PBEsol": 3356}, "with_anharmonicity_per_cm": 3247, "harmonic_with_D_per_cm": 2487, "bond_Å": {"r²SCAN+rVV10": 1.023, "rev-vdW-DF2": 1.032, "PBEsol": 1.031}, "force_constant_eV_per_Å2": 38.5}, {"assignment": "N–H stretch of hydrogen-bonded NH₂ on Al", "at": "N111", "modes": 1, "harmonic_per_cm": {"r²SCAN+rVV10": 3390, "rev-vdW-DF2": 3276, "PBEsol": 3296}, "with_anharmonicity_per_cm": 3216, "harmonic_with_D_per_cm": 2461, "normal_intensity_km_per_mol": {"r²SCAN+rVV10": 0.5, "rev-vdW-DF2": 0.7, "PBEsol": 12}, "bond_Å": {"r²SCAN+rVV10": 1.02, "rev-vdW-DF2": 1.03, "PBEsol": 1.031}, "force_constant_eV_per_Å2": 38.3, "hydrogen_bond": "2.16 Å from H to N"}, {"assignment": "N–H stretch of weakly hydrogen-bonded NH on three Al", "at": "N93", "modes": 1, "harmonic_per_cm": {"r²SCAN+rVV10": 3375, "rev-vdW-DF2": 3280, "PBEsol": 3268}, "with_anharmonicity_per_cm": 3213, "harmonic_with_D_per_cm": 2464, "bond_Å": {"r²SCAN+rVV10": 1.026, "rev-vdW-DF2": 1.035, "PBEsol": 1.037}, "force_constant_eV_per_Å2": 37.7, "hydrogen_bond": "2.57 Å from H to N"}, {"assignment": "N–H stretch of hydrogen-bonded NH on three Al", "at": "N95", "modes": 1, "harmonic_per_cm": {"r²SCAN+rVV10": 3183, "rev-vdW-DF2": 3044, "PBEsol": 2942}, "with_anharmonicity_per_cm": 2990, "harmonic_with_D_per_cm": 2326, "bond_Å": {"r²SCAN+rVV10": 1.036, "rev-vdW-DF2": 1.047, "PBEsol": 1.056}, "force_constant_eV_per_Å2": 33.8, "hydrogen_bond": "2.13 Å from H to N"}, {"assignment": "scissor of NH₂ on Al and Hf", "at": "N97", "share_percent": 72, "modes": 1, "harmonic_per_cm": {"r²SCAN+rVV10": 1592, "rev-vdW-DF2": 1551, "PBEsol": 1519}, "harmonic_with_D_per_cm": 1170, "normal_intensity_km_per_mol": {"r²SCAN+rVV10": 0.0, "rev-vdW-DF2": 0.1, "PBEsol": 0.3}}, {"assignment": "scissor of NH₂ on Al", "at": "N100 N105 N108 N111", "share_percent": 75, "mixed_with": "scissor of NH₂ on Hf (23%)", "modes": 4, "harmonic_per_cm": {"r²SCAN+rVV10": 1563, "rev-vdW-DF2": 1521, "PBEsol": 1495}, "range_per_cm": [1549, 1587], "by_field_per_cm": {"normal": 1572, "in_plane": 1553}, "harmonic_with_D_per_cm": 1158}, {"assignment": "scissor of NH₂ on Hf", "at": "N145 N148 N151", "share_percent": 64, "mixed_with": "scissor of NH₂ on Al (26%)", "modes": 3, "harmonic_per_cm": {"r²SCAN+rVV10": 1543, "rev-vdW-DF2": 1500, "PBEsol": 1471}, "range_per_cm": [1535, 1562], "harmonic_with_D_per_cm": 1144}, {"assignment": "bend of NH on three Al", "at": "N95", "modes": 1, "harmonic_per_cm": {"r²SCAN+rVV10": 1064, "rev-vdW-DF2": 1050, "PBEsol": 1081}, "harmonic_with_D_per_cm": 810, "normal_intensity_km_per_mol": {"r²SCAN+rVV10": 0.0, "rev-vdW-DF2": 0.0, "PBEsol": 0.1}}, {"assignment": "bend of NH on three Al", "at": "N95", "modes": 1, "harmonic_per_cm": {"r²SCAN+rVV10": 990, "rev-vdW-DF2": 984, "PBEsol": 991}, "harmonic_with_D_per_cm": 790, "normal_intensity_km_per_mol": {"r²SCAN+rVV10": 1.4, "rev-vdW-DF2": 0.5, "PBEsol": 0.0}}, {"assignment": "bend of NH on three Al", "at": "N92 N93", "modes": 2, "harmonic_per_cm": {"r²SCAN+rVV10": 930, "rev-vdW-DF2": 913, "PBEsol": 884}, "range_per_cm": [926, 939]}, {"assignment": "bend of NH on Al and Hf", "at": "N103", "share_percent": 35, "mixed_with": "bend of NH on three Al (32%)", "modes": 1, "harmonic_per_cm": {"r²SCAN+rVV10": 906, "rev-vdW-DF2": 894, "PBEsol": 914}}, {"assignment": "bend of NH on three Al", "at": "N92 N93", "share_percent": 72, "modes": 2, "harmonic_per_cm": {"r²SCAN+rVV10": 887, "rev-vdW-DF2": 872, "PBEsol": 866}, "range_per_cm": [883, 890], "harmonic_with_D_per_cm": 722}, {"assignment": "twist of NH₂ on Al and Hf", "at": "N97", "share_percent": 33, "mixed_with": "wag of NH₂ on Al and Hf (16%)", "modes": 1, "harmonic_per_cm": {"r²SCAN+rVV10": 817, "rev-vdW-DF2": 808, "PBEsol": 784}, "harmonic_with_D_per_cm": 618}, {"assignment": "Al–N stretch of NH on Al and Hf", "at": "N103", "share_percent": 32, "mixed_with": "bend of NH on Al and Hf (20%); twist of NH₂ on Al and Hf (15%)", "modes": 1, "harmonic_per_cm": {"r²SCAN+rVV10": 814, "rev-vdW-DF2": 800, "PBEsol": 792}, "in_plane_intensity_km_per_mol": {"PBEsol": 1.6}, "bond_Å": {"r²SCAN+rVV10": 1.808, "rev-vdW-DF2": 1.821, "PBEsol": 1.825}, "force_constant_eV_per_Å2": 15.7}, {"assignment": "rock of NH₂ on Al", "at": "N100 N111", "share_percent": 41, "mixed_with": "wag of NH₂ on Al and Hf (17%)", "modes": 2, "harmonic_per_cm": {"r²SCAN+rVV10": 793, "rev-vdW-DF2": 788}, "harmonic_with_D_per_cm": 605, "normal_intensity_km_per_mol": {"r²SCAN+rVV10": 2.0, "rev-vdW-DF2": 38}}, {"assignment": "Al–N stretch of NH₂ on Al", "at": "N100 N105 N108 N111", "share_percent": 60, "mixed_with": "motion of the slab's own bonds (13%)", "modes": 5, "harmonic_per_cm": {"r²SCAN+rVV10": 750, "rev-vdW-DF2": 735, "PBEsol": 729}, "range_per_cm": [708, 761], "harmonic_with_D_per_cm": 664, "bond_Å": {"r²SCAN+rVV10": 1.825, "rev-vdW-DF2": 1.839, "PBEsol": 1.836}, "force_constant_eV_per_Å2": 15.7}, {"assignment": "rock of NH₂ on Al", "at": "N105 N108", "share_percent": 47, "mixed_with": "Al–N stretch of NH₂ on Al (16%)", "modes": 2, "harmonic_per_cm": {"r²SCAN+rVV10": 697, "rev-vdW-DF2": 692, "PBEsol": 682}, "range_per_cm": [695, 717]}, {"assignment": "Al–N stretch of NH₂ on Al and Hf", "at": "N97", "share_percent": 61, "modes": 1, "harmonic_per_cm": {"r²SCAN+rVV10": 679, "rev-vdW-DF2": 659, "PBEsol": 656}, "bond_Å": {"r²SCAN+rVV10": 1.874, "rev-vdW-DF2": 1.887, "PBEsol": 1.882}, "force_constant_eV_per_Å2": 11.8}, {"assignment": "wag of NH₂ on Al", "at": "N100", "share_percent": 30, "mixed_with": "rock of NH₂ on Al (24%)", "modes": 1, "harmonic_per_cm": {"r²SCAN+rVV10": 674, "rev-vdW-DF2": 672}}, {"assignment": "bend of NH on Al and Hf", "at": "N103", "share_percent": 30, "mixed_with": "antisymmetric Al–N stretch of NH on three Al (20%)", "coupling_percent": 6, "modes": 1, "harmonic_per_cm": {"r²SCAN+rVV10": 662, "rev-vdW-DF2": 654}, "normal_intensity_km_per_mol": {"r²SCAN+rVV10": 0.1, "rev-vdW-DF2": 1.5}}, {"assignment": "wag of NH₂ on Al", "at": "N108 N111", "share_percent": 30, "modes": 2, "harmonic_per_cm": {"r²SCAN+rVV10": 629, "rev-vdW-DF2": 625, "PBEsol": 629}, "range_per_cm": [601, 631]}, {"assignment": "rock of NH₂ on Hf", "at": "N148", "share_percent": 29, "mixed_with": "antisymmetric Hf–N stretch of NH₂ on Hf (16%)", "modes": 1, "harmonic_per_cm": {"r²SCAN+rVV10": 609, "rev-vdW-DF2": 601}}, {"assignment": "symmetric Hf–N stretch of NH₂ on Hf", "at": "N145", "share_percent": 71, "modes": 1, "harmonic_per_cm": {"r²SCAN+rVV10": 594, "rev-vdW-DF2": 581, "PBEsol": 584}, "harmonic_with_D_per_cm": 555, "bond_Å": {"r²SCAN+rVV10": 2.062, "rev-vdW-DF2": 2.07, "PBEsol": 2.061}, "force_constant_eV_per_Å2": 16.0}, {"assignment": "Hf–N stretch of NH on Al and Hf", "at": "N103", "share_percent": 38, "mixed_with": "Hf–N stretch of NH₂ on Hf (17%)", "coupling_percent": 7, "modes": 1, "harmonic_per_cm": {"r²SCAN+rVV10": 560, "rev-vdW-DF2": 547, "PBEsol": 559}, "bond_Å": {"r²SCAN+rVV10": 2.041, "rev-vdW-DF2": 2.049, "PBEsol": 2.038}, "force_constant_eV_per_Å2": 15.8}, {"assignment": "antisymmetric Hf–N stretch of NH₂ on Hf", "at": "N145 N148 N151", "share_percent": 41, "coupling_percent": 6, "modes": 2, "harmonic_per_cm": {"r²SCAN+rVV10": 538, "rev-vdW-DF2": 526, "PBEsol": 542}, "bond_Å": {"r²SCAN+rVV10": 2.082, "rev-vdW-DF2": 2.091, "PBEsol": 2.069}, "force_constant_eV_per_Å2": 14.6}, {"assignment": "rock of NH₂ on Hf", "at": "N151", "share_percent": 28, "coupling_percent": 6, "modes": 2, "harmonic_per_cm": {"r²SCAN+rVV10": 503, "rev-vdW-DF2": 492}, "range_per_cm": [494, 507], "by_field_per_cm": {"normal": 507, "in_plane": 502}}, {"assignment": "wag of NH₂ on Hf", "at": "N151", "share_percent": 50, "mixed_with": "rock of NH₂ on Hf (19%)", "coupling_percent": 11, "modes": 1, "harmonic_per_cm": {"r²SCAN+rVV10": 401, "rev-vdW-DF2": 402, "PBEsol": 408}}], "strongest_left_out_for_their_coupling": ["antisymmetric Al–N stretch of NH on three Al", "wag of NH₂ on Al", "torsion of NH₂ on Hf", "skeletal bend at Al on four N", "skeletal bend at NH on three Al", "wag of NH₂ on Hf"], "agreement": "rev-vdW-DF2's wavenumbers lie a mean 2.2% below r²SCAN+rVV10's, and it agrees on the order of 205 of 205 pairs of bands 20 to 200 cm⁻¹ apart. PBEsol's wavenumbers lie a mean 2.5% below r²SCAN+rVV10's, and it agrees on the order of 137 of 146 pairs of bands 20 to 200 cm⁻¹ apart."}, "after_the_step": {"moving_atoms": "Al₈HfN₁₁H₁₇", "modes_given": "54 of 111", "bands": [{"assignment": "antisymmetric N–H stretch of weakly hydrogen-bonded NH₂ on Al", "at": "N97 N108", "modes": 2, "harmonic_per_cm": {"r²SCAN+rVV10": 3590, "rev-vdW-DF2": 3481, "PBEsol": 3484}, "with_anharmonicity_per_cm": 3430, "harmonic_with_D_per_cm": 2645, "normal_intensity_km_per_mol": {"r²SCAN+rVV10": 0.0, "rev-vdW-DF2": 0.0, "PBEsol": 1.6}, "bond_Å": {"r²SCAN+rVV10": 1.012, "rev-vdW-DF2": 1.021, "PBEsol": 1.023}, "force_constant_eV_per_Å2": 41.6, "hydrogen_bond": "2.43 Å from H to N"}, {"assignment": "antisymmetric N–H stretch of NH₂ on Hf", "at": "N145 N151", "modes": 2, "harmonic_per_cm": {"r²SCAN+rVV10": 3562, "rev-vdW-DF2": 3462, "PBEsol": 3481}, "with_anharmonicity_per_cm": 3403, "harmonic_with_D_per_cm": 2623, "bond_Å": {"r²SCAN+rVV10": 1.014, "rev-vdW-DF2": 1.023, "PBEsol": 1.024}, "force_constant_eV_per_Å2": 41.2}, {"assignment": "antisymmetric N–H stretch of hydrogen-bonded NH₂ on Al", "at": "N100 N111", "modes": 2, "harmonic_per_cm": {"r²SCAN+rVV10": 3559, "rev-vdW-DF2": 3460, "PBEsol": 3488}, "with_anharmonicity_per_cm": 3397, "harmonic_with_D_per_cm": 2619, "normal_intensity_km_per_mol": {"r²SCAN+rVV10": 0.3, "rev-vdW-DF2": 0.4, "PBEsol": 0.0}, "bond_Å": {"r²SCAN+rVV10": 1.013, "rev-vdW-DF2": 1.022, "PBEsol": 1.022}, "force_constant_eV_per_Å2": 41.4}, {"assignment": "N–H stretch of NH on Al and Hf", "at": "N103", "modes": 1, "harmonic_per_cm": {"r²SCAN+rVV10": 3537, "rev-vdW-DF2": 3430, "PBEsol": 3463}, "with_anharmonicity_per_cm": 3375, "harmonic_with_D_per_cm": 2589, "normal_intensity_km_per_mol": {"r²SCAN+rVV10": 0.2, "rev-vdW-DF2": 0.1, "PBEsol": 0.3}, "in_plane_intensity_km_per_mol": {"PBEsol": 0.0}, "bond_Å": {"r²SCAN+rVV10": 1.012, "rev-vdW-DF2": 1.022, "PBEsol": 1.022}, "force_constant_eV_per_Å2": 42.4}, {"assignment": "symmetric N–H stretch of weakly hydrogen-bonded NH₂ on Al", "at": "N97 N108", "modes": 2, "harmonic_per_cm": {"r²SCAN+rVV10": 3488, "rev-vdW-DF2": 3383, "PBEsol": 3372}, "with_anharmonicity_per_cm": 3328, "harmonic_with_D_per_cm": 2521, "normal_intensity_km_per_mol": {"r²SCAN+rVV10": 0.0, "rev-vdW-DF2": 0.1, "PBEsol": 0.0}, "bond_Å": {"r²SCAN+rVV10": 1.012, "rev-vdW-DF2": 1.021, "PBEsol": 1.023}, "force_constant_eV_per_Å2": 41.6, "hydrogen_bond": "2.43 Å from H to N"}, {"assignment": "symmetric N–H stretch of NH₂ on Hf", "at": "N145 N151", "modes": 2, "harmonic_per_cm": {"r²SCAN+rVV10": 3469, "rev-vdW-DF2": 3372, "PBEsol": 3385}, "with_anharmonicity_per_cm": 3309, "harmonic_with_D_per_cm": 2508, "normal_intensity_km_per_mol": {"r²SCAN+rVV10": 0.0, "rev-vdW-DF2": 0.0, "PBEsol": 0.0}, "bond_Å": {"r²SCAN+rVV10": 1.014, "rev-vdW-DF2": 1.023, "PBEsol": 1.024}, "force_constant_eV_per_Å2": 41.2}, {"assignment": "symmetric N–H stretch of hydrogen-bonded NH₂ on Al", "at": "N100 N111", "modes": 2, "harmonic_per_cm": {"r²SCAN+rVV10": 3442, "rev-vdW-DF2": 3338, "PBEsol": 3295}, "with_anharmonicity_per_cm": 3270, "harmonic_with_D_per_cm": 2493, "bond_Å": {"r²SCAN+rVV10": 1.014, "rev-vdW-DF2": 1.023, "PBEsol": 1.027}, "force_constant_eV_per_Å2": 40.5, "hydrogen_bond": "2.18 Å from H to N"}, {"assignment": "antisymmetric N–H stretch of hydrogen-bonded NH₂ on Al and Hf", "at": "N105", "modes": 1, "harmonic_per_cm": {"r²SCAN+rVV10": 3385, "rev-vdW-DF2": 3271, "PBEsol": 3256}, "with_anharmonicity_per_cm": 3209, "harmonic_with_D_per_cm": 2497, "normal_intensity_km_per_mol": {"r²SCAN+rVV10": 0.0, "rev-vdW-DF2": 0.3, "PBEsol": 0.2}, "bond_Å": {"r²SCAN+rVV10": 1.025, "rev-vdW-DF2": 1.035, "PBEsol": 1.038}, "force_constant_eV_per_Å2": 36.9, "hydrogen_bond": "2.20 Å from H to N"}, {"assignment": "N–H stretch of NH on three Al", "at": "N95", "modes": 1, "harmonic_per_cm": {"r²SCAN+rVV10": 3357, "rev-vdW-DF2": 3266, "PBEsol": 3269}, "with_anharmonicity_per_cm": 3192, "harmonic_with_D_per_cm": 2451, "bond_Å": {"r²SCAN+rVV10": 1.026, "rev-vdW-DF2": 1.035, "PBEsol": 1.037}, "force_constant_eV_per_Å2": 37.4}, {"assignment": "symmetric N–H stretch of hydrogen-bonded NH₂ on Al and Hf", "at": "N105", "modes": 1, "harmonic_per_cm": {"r²SCAN+rVV10": 3291, "rev-vdW-DF2": 3181, "PBEsol": 3158}, "with_anharmonicity_per_cm": 3115, "harmonic_with_D_per_cm": 2378, "normal_intensity_km_per_mol": {"r²SCAN+rVV10": 0.1, "rev-vdW-DF2": 0.1, "PBEsol": 0.1}, "bond_Å": {"r²SCAN+rVV10": 1.025, "rev-vdW-DF2": 1.035, "PBEsol": 1.038}, "force_constant_eV_per_Å2": 36.9, "hydrogen_bond": "2.20 Å from H to N"}, {"assignment": "N–H stretch of hydrogen-bonded NH on three Al", "at": "N92", "modes": 1, "harmonic_per_cm": {"r²SCAN+rVV10": 3183, "rev-vdW-DF2": 3036, "PBEsol": 2978}, "with_anharmonicity_per_cm": 2987, "harmonic_with_D_per_cm": 2325, "bond_Å": {"r²SCAN+rVV10": 1.035, "rev-vdW-DF2": 1.047, "PBEsol": 1.053}, "force_constant_eV_per_Å2": 33.7, "hydrogen_bond": "2.11 Å from H to N"}, {"assignment": "scissor of NH₂ on Al", "at": "N100 N111", "modes": 2, "harmonic_per_cm": {"r²SCAN+rVV10": 1569, "rev-vdW-DF2": 1525, "PBEsol": 1503}, "harmonic_with_D_per_cm": 1161}, {"assignment": "scissor of NH₂ on Hf", "at": "N145 N151", "modes": 2, "harmonic_per_cm": {"r²SCAN+rVV10": 1526, "rev-vdW-DF2": 1486, "PBEsol": 1459}, "harmonic_with_D_per_cm": 1133}, {"assignment": "scissor of NH₂ on Al", "at": "N97 N108", "modes": 2, "harmonic_per_cm": {"r²SCAN+rVV10": 1506, "rev-vdW-DF2": 1463, "PBEsol": 1429}, "range_per_cm": [1500, 1506], "harmonic_with_D_per_cm": 1122}, {"assignment": "scissor of NH₂ on Al and Hf", "at": "N105", "modes": 1, "harmonic_per_cm": {"r²SCAN+rVV10": 1477, "rev-vdW-DF2": 1431, "PBEsol": 1391}, "harmonic_with_D_per_cm": 1085, "in_plane_intensity_km_per_mol": {"PBEsol": 1.6}}, {"assignment": "bend of NH on three Al", "at": "N92", "modes": 1, "harmonic_per_cm": {"r²SCAN+rVV10": 1060, "rev-vdW-DF2": 1058, "PBEsol": 1071}, "harmonic_with_D_per_cm": 813, "normal_intensity_km_per_mol": {"r²SCAN+rVV10": 0.0, "rev-vdW-DF2": 0.0, "PBEsol": 0.0}}, {"assignment": "bend of NH on three Al", "at": "N92", "modes": 1, "harmonic_per_cm": {"r²SCAN+rVV10": 998, "rev-vdW-DF2": 995, "PBEsol": 991}, "harmonic_with_D_per_cm": 799, "normal_intensity_km_per_mol": {"r²SCAN+rVV10": 0.1, "rev-vdW-DF2": 0.0, "PBEsol": 0.0}}, {"assignment": "twist of NH₂ on Al and Hf", "at": "N105", "share_percent": 79, "mixed_with": "bend of NH on three Al (17%)", "modes": 1, "harmonic_per_cm": {"r²SCAN+rVV10": 984, "rev-vdW-DF2": 975, "PBEsol": 982}, "harmonic_with_D_per_cm": 712, "normal_intensity_km_per_mol": {"r²SCAN+rVV10": 0.1, "rev-vdW-DF2": 0.1, "PBEsol": 0.2}}, {"assignment": "bend of NH on three Al", "at": "N95", "modes": 2, "harmonic_per_cm": {"r²SCAN+rVV10": 928, "rev-vdW-DF2": 911, "PBEsol": 903}, "range_per_cm": [921, 946], "by_field_per_cm": {"normal": 922, "in_plane": 928}}, {"assignment": "wag of NH₂ on Al and Hf", "at": "N105", "share_percent": 74, "mixed_with": "bend of NH on three Al (20%)", "modes": 1, "harmonic_per_cm": {"r²SCAN+rVV10": 901, "rev-vdW-DF2": 887, "PBEsol": 877}}, {"assignment": "antisymmetric Al–N stretch of N on three Al and Hf", "at": "N93", "share_percent": 43, "modes": 3, "harmonic_per_cm": {"r²SCAN+rVV10": 774, "rev-vdW-DF2": 756, "PBEsol": 759}, "range_per_cm": [761, 787], "by_field_per_cm": {"normal": 787, "in_plane": 771}, "bond_Å": {"r²SCAN+rVV10": 1.857, "rev-vdW-DF2": 1.866, "PBEsol": 1.865}, "force_constant_eV_per_Å2": 10.7}, {"assignment": "Al–N stretch of NH₂ on Al", "at": "N97 N100 N108 N111", "share_percent": 56, "modes": 4, "harmonic_per_cm": {"r²SCAN+rVV10": 749, "rev-vdW-DF2": 727, "PBEsol": 727}, "range_per_cm": [715, 769], "by_field_per_cm": {"normal": 768, "in_plane": 744}, "harmonic_with_D_per_cm": 718, "bond_Å": {"r²SCAN+rVV10": 1.821, "rev-vdW-DF2": 1.836, "PBEsol": 1.831}, "force_constant_eV_per_Å2": 16.1}, {"assignment": "rock of NH₂ on Al", "at": "N97 N100 N108 N111", "share_percent": 34, "mixed_with": "Al–N stretch of NH₂ on Al (16%)", "modes": 4, "harmonic_per_cm": {"r²SCAN+rVV10": 718, "rev-vdW-DF2": 705, "PBEsol": 714}, "range_per_cm": [706, 755], "by_field_per_cm": {"normal": 745, "in_plane": 717}}, {"assignment": "bend of NH on Al and Hf", "at": "N103", "share_percent": 27, "mixed_with": "Al–N stretch of NH₂ on Al (17%)", "modes": 1, "harmonic_per_cm": {"r²SCAN+rVV10": 717, "rev-vdW-DF2": 702, "PBEsol": 690}}, {"assignment": "antisymmetric Al–N stretch of NH on three Al", "at": "N92 N95", "share_percent": 72, "coupling_percent": 4, "modes": 2, "harmonic_per_cm": {"r²SCAN+rVV10": 685, "rev-vdW-DF2": 673, "PBEsol": 673}, "range_per_cm": [681, 687], "bond_Å": {"r²SCAN+rVV10": 1.884, "rev-vdW-DF2": 1.889, "PBEsol": 1.888}, "force_constant_eV_per_Å2": 9.8}, {"assignment": "rock of NH₂ on Al and Hf", "at": "N105", "share_percent": 29, "mixed_with": "antisymmetric Al–N stretch of NH on three Al (24%)", "modes": 1, "harmonic_per_cm": {"r²SCAN+rVV10": 662, "rev-vdW-DF2": 651, "PBEsol": 658}, "normal_intensity_km_per_mol": {"r²SCAN+rVV10": 0.0, "rev-vdW-DF2": 0.0, "PBEsol": 0.1}}, {"assignment": "Al–N stretch of NH₂ on Al and Hf", "at": "N105", "share_percent": 38, "modes": 2, "harmonic_per_cm": {"r²SCAN+rVV10": 630, "rev-vdW-DF2": 612, "PBEsol": 614}, "range_per_cm": [627, 661], "bond_Å": {"r²SCAN+rVV10": 1.884, "rev-vdW-DF2": 1.897, "PBEsol": 1.891}, "force_constant_eV_per_Å2": 10.8}, {"assignment": "torsion of NH₂ on Al", "at": "N100 N108 N111", "share_percent": 29, "mixed_with": "wag of NH₂ on Al (18%)", "coupling_percent": 5, "modes": 1, "harmonic_per_cm": {"r²SCAN+rVV10": 591, "rev-vdW-DF2": 580, "PBEsol": 605}}, {"assignment": "antisymmetric Hf–N stretch of NH₂ on Hf", "at": "N145", "share_percent": 26, "mixed_with": "torsion of NH₂ on Al (20%); wag of NH₂ on Al (15%)", "modes": 1, "harmonic_per_cm": {"r²SCAN+rVV10": 587, "rev-vdW-DF2": 575, "PBEsol": 581}, "normal_intensity_km_per_mol": {"r²SCAN+rVV10": 0.9, "rev-vdW-DF2": 0.4, "PBEsol": 1.2}, "bond_Å": {"r²SCAN+rVV10": 2.066, "rev-vdW-DF2": 2.076, "PBEsol": 2.068}, "force_constant_eV_per_Å2": 15.4}, {"assignment": "symmetric Hf–N stretch of NH₂ on Hf", "at": "N145 N151", "share_percent": 54, "coupling_percent": 5, "modes": 1, "harmonic_per_cm": {"r²SCAN+rVV10": 574, "rev-vdW-DF2": 561, "PBEsol": 565}, "harmonic_with_D_per_cm": 539, "bond_Å": {"r²SCAN+rVV10": 2.066, "rev-vdW-DF2": 2.076, "PBEsol": 2.068}, "force_constant_eV_per_Å2": 15.4}, {"assignment": "Hf–N stretch of NH on Al and Hf", "at": "N103", "share_percent": 46, "coupling_percent": 5, "modes": 1, "harmonic_per_cm": {"r²SCAN+rVV10": 573, "rev-vdW-DF2": 558, "PBEsol": 559}, "bond_Å": {"r²SCAN+rVV10": 2.049, "rev-vdW-DF2": 2.057, "PBEsol": 2.051}, "force_constant_eV_per_Å2": 13.4}, {"assignment": "bend of NH on Al and Hf", "at": "N103", "share_percent": 45, "mixed_with": "antisymmetric Hf–N stretch of NH₂ on Hf (27%)", "modes": 1, "harmonic_per_cm": {"r²SCAN+rVV10": 560, "rev-vdW-DF2": 550, "PBEsol": 551}, "normal_intensity_km_per_mol": {"r²SCAN+rVV10": 0.3, "rev-vdW-DF2": 0.1, "PBEsol": 0.7}}, {"assignment": "rock of NH₂ on Hf", "at": "N145 N151", "share_percent": 32, "coupling_percent": 5, "modes": 2, "harmonic_per_cm": {"r²SCAN+rVV10": 548, "rev-vdW-DF2": 540, "PBEsol": 553}, "range_per_cm": [544, 558], "normal_intensity_km_per_mol": {"r²SCAN+rVV10": 0.6, "rev-vdW-DF2": 0.1, "PBEsol": 0.7}}], "strongest_left_out_for_their_coupling": ["antisymmetric Al–N stretch of NH on three Al", "wag of NH₂ on Al", "skeletal bend at Al on four N", "wag of NH₂ on Hf", "symmetric Al–N stretch of NH on three Al", "torsion of NH₂ on Hf"], "agreement": "rev-vdW-DF2's wavenumbers lie a mean 2.4% below r²SCAN+rVV10's, and it agrees on the order of 122 of 122 pairs of bands 20 to 200 cm⁻¹ apart."}, "difference_spectrum": {"about": "r²SCAN+rVV10's harmonic spectrum of the moving groups alone, after the step less before, for a field along the normal, with Gaussian lines 20 cm⁻¹ wide at half height. These are its largest peaks above 1130 cm⁻¹ that come from the bands given, each as the km/mol of one line of the same height. A band that only shifts makes a loss beside a gain, though one of the two can be too low or too weak to be listed. Gases aren't included. Nor are any groups that were held, whose intensities can change by as much or more, as an adsorbate screens or turns them.", "peaks": [{"per_cm": 3561, "mostly": "antisymmetric N–H stretch of NH₂ on Hf"}, {"per_cm": 3537, "mostly": "antisymmetric N–H stretch of weakly hydrogen-bonded NH₂ on Hf"}, {"per_cm": 3492, "mostly": "symmetric N–H stretch of NH₂ on Hf"}, {"per_cm": 3462, "mostly": "symmetric N–H stretch of weakly hydrogen-bonded NH₂ on Al"}, {"per_cm": 3441, "mostly": "symmetric N–H stretch of hydrogen-bonded NH₂ on Al"}, {"per_cm": 3410, "mostly": "N–H stretch of NH on three Al"}, {"per_cm": 3377, "mostly": "N–H stretch of weakly hydrogen-bonded NH on three Al"}, {"per_cm": 3356, "mostly": "N–H stretch of NH on three Al"}, {"per_cm": 1588, "mostly": "scissor of NH₂ on Al"}, {"per_cm": 1570, "mostly": "scissor of NH₂ on Al"}, {"per_cm": 1545, "mostly": "scissor of NH₂ on Hf"}, {"per_cm": 1507, "mostly": "scissor of NH₂ on Al"}]}, "notes": ["In PBEsol's structure before the step, bonds point up to 49° away from their directions in r²SCAN+rVV10's (most of all N151–H153), so the two methods' values are for different conformers."], "run_times": ["r²SCAN+rVV10 relaxation in VASP, after a rough warm-up in PBEsol, 2 runs (149 to 153 atoms): 622 to 1,017 s each on 32 vCPUs (AMD EPYC).", "r²SCAN+rVV10 force constants and dipole derivatives by finite differences in VASP, after a rough warm-up in PBEsol, 28 runs (149 to 153 atoms): 1,114 to 8,254 s each on 32 vCPUs (AMD EPYC, Intel Xeon).", "r²SCAN+rVV10 forces in two fields along the normal in VASP, after a rough warm-up in PBEsol, 2 runs (149 to 153 atoms): 553 to 556 s each on 32 vCPUs (AMD EPYC, Intel Xeon).", "rev-vdW-DF2 relaxation in VASP, after a rough warm-up in PBEsol, 2 runs (149 to 153 atoms): 1,273 to 1,319 s each on 16 vCPUs (AMD EPYC).", "rev-vdW-DF2 force constants and dipole derivatives by finite differences in VASP, after a rough warm-up in PBEsol, 27 runs (149 to 153 atoms): 1,030 to 10,555 s each on 16 vCPUs (AMD EPYC, Intel Xeon).", "rev-vdW-DF2 forces in two fields along the normal in VASP, after a rough warm-up in PBEsol, 2 runs (149 to 153 atoms): 671 to 1,064 s each on 16 vCPUs (AMD EPYC, Intel Xeon).", "PBEsol relaxation in VASP, after a rough warm-up in PBEsol, 2 runs (149 to 153 atoms): 746 to 8,405 s each on 16 vCPUs (AMD EPYC).", "PBEsol force constants and dipole derivatives by finite differences in VASP, after a rough warm-up in PBEsol, 27 runs (149 to 153 atoms): 531 to 4,845 s each on 16 vCPUs (AMD EPYC, Intel Xeon).", "PBEsol Born charges by perturbation theory in VASP, after a rough warm-up in PBEsol, 2 runs (149 to 153 atoms): 4,163 to 4,489 s each on 16 vCPUs (AMD EPYC).", "PBEsol forces in two fields along the normal in VASP, after a rough warm-up in PBEsol, 2 runs (149 to 153 atoms): 414 to 490 s each on 16 vCPUs (AMD EPYC)."]}